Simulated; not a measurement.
{"formula": "HfTi4In3", "space_group": "P4/mmm", "property": "altermagnetism and spin splitting", "method": {"name": "r²SCAN", "program": "dft", "known_error": "Its classing of a given order agreed with a second analysis for all 137 antiferromagnets in our tests, so it is as sure as the calculated order and structure."}, "notes": ["In the calculated order, spins are opposed in half of the Ti–Ti pairs at 2.97 Å and in all at 4.20 Å. The real crystal's pattern can be another.", "The values leave out spin–orbit coupling.", "The remaining notes are on the crystal's structure and ground state.", "r²SCAN can give a metal moments that are too large, or that the real one lacks, and can choose the wrong order."], "values": {"is_altermagnet": false, "largest_spin_moment_within_a_sphere_μB": 0.78}, "structure": {"cell": {"a": 4.205, "c": 8.778}, "sites": [["Hf", "1a", 0, 0, 0], ["Ti", "4i", 0, 0.5, 0.2493], ["In", "1b", 0, 0, 0.5], ["In", "1c", 0.5, 0.5, 0], ["In", "1d", 0.5, 0.5, 0.5]], "relaxed_in": "r²SCAN", "starting_structure": "a calculated one from the Alexandria database"}, "ground_state": {"method": "r²SCAN", "program": "dft", "energy_above_hull_meV_per_atom": 25, "magnetic_order": "antiferromagnetic"}, "notes_on_the_results": {"notes": ["It isn't an altermagnet, since a translation takes one spin's atoms to the other's, which makes the two spins' bands the same at every k-point. None of the orders that were searched is one."]}}